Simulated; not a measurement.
{"stack_from_the_bottom_up": "C54 TiSi2(001) | about 7.5 O atoms per nm² | C54 TiSi2(001)", "subject": "The electrical resistance and the adhesion of a join that holds foreign atoms, such as an etch, a precursor or the air leaves, as at the floor of a via in a chip's wiring.", "series": ["Conductors on both sides of about 7.5 O atoms per nm² (what changes is the conductor)", "C54 TiSi2(001) | about 7.5 O atoms per nm² | another conductor (what changes is that conductor, and with it the match of the lattices)", "O between two crystals of C54 TiSi2(001) (what changes is its amount)", "About 7.5 foreign atoms per nm² between two crystals of C54 TiSi2(001) (what changes is their element)"], "method": {"structure": "Plane-wave PAW r²SCAN in our DFT code, at 0 K, with a smooth cutoff centred on 540 eV and no spin–orbit coupling. The slab has 100 atoms and 59 Å², with vacuum beyond it and a dipole correction. Its crystals share one plane lattice, at which each bulk was relaxed along the normal. Each lead's outer planes keep that bulk's spacing, and the upper ones move as one block. The rest was relaxed with 12 k-points in the plane and 0.2 eV of Gaussian smearing, without spin.", "search": "The learned potentials PET-MAD-XS and PET-MAD proposed forms, in 1,530 relaxations and short anneals. Those varied each crystal's translation and twin, the foreign atoms' places, those of a compound's unlike atoms, and the number of each lead's atoms at its face (by whole formula units), which come from or go to its bulk. The first, independent searches ended 0.00, 0.06, 0.22 and 0.25 J/m² over PET-MAD's lowest, and others went on from their forms, so a lower one may well exist. r²SCAN relaxed 14 forms, and the lowest that kept both leads' crystals whole is given, whose start PET-MAD had put 0.05 J/m² over its own. The faces, their orientation and the repeat were chosen, and the foreign atoms were kept at the join and from forming a gas's molecules, so their loss wasn't tried.", "resistance": "Landauer transmission at zero bias between two semi-infinite perfect crystals, from plane-wave PAW DFT in our DFT code, in r²SCAN, PBEsol and LAK (the meta-GGA of Lebeda, Aschebrock and Kümmel), all on one structure. The junction's potential comes from a slab of 199 atoms, with about 15 Å or more of each crystal, k-points that span 38 Å or more, a Gaussian smearing of 0.1 eV and no search for lower electronic states. Each crystal's potential comes from a bulk run of its own. The plane waves fade out smoothly around 540 eV in r²SCAN, 510 eV in PBEsol and 570 eV in LAK. The conductance per area, G, is averaged over the electrons' energies at 300 K, with the atoms at rest, and is summed over 100 inequivalent k-points in r²SCAN, on a fixed mesh of 14×14. With G₁ and G₂ the perfect crystals' ballistic conductances, the specific resistance is 1/G − (1/G₁ + 1/G₂)/2, a formula that takes the arriving electrons' directions to be randomised. 1 fΩ m² is 10⁻¹⁵ Ω m².", "adhesion": "The work of separation is the least that was found for a cut at the join, with the foreign atoms free to take any place on either face, so a fast crack may need more. The leads' atoms only relax after each such move, though that can rebuild a face. None comes from or goes to the bulk on parting, so the faces keep any vacancies of the join. The potentials relaxed 987 partings, and r²SCAN their best 6. Those came from two independent searches, whose works differed by 0.26 J/m² (17.2%). They tried other places for the foreign atoms only in cuts that ran among them or within about a plane of the nearest, though then from any depth, and only relaxed the other cuts. Each half keeps the stack's plane lattice, and was shaken and relaxed by r²SCAN, with no other search for reconstructions. The energies are single points with 28 k-points and 0.15 eV of smearing, extrapolated to none, each with a search for lower electronic states, which tries other magnetic orders in r²SCAN only. PBEsol and RPBE use r²SCAN's structures, scaled evenly to their own mean volume of the two leads."}, "checks_and_errors": {"resistance": "This method missed its lab check. On sharp joins of 27 pairs of elemental metals, the main method differed from the resistances measured in cold, mostly sputtered multilayers by a factor of 1.8 on average, with 16 too high, and several off by over threefold. A magnet counted by a quarter of the sum of its two spins' resistances. Without the 4 pairs that mix most in those samples the mean factor was 1.6. Where two pairs' measurements differ by over 75%, it ordered them rightly 83% of the time. Through a layer of h-BN it was many orders of magnitude under the one measurement, whose transferred sheet may not have been in clean contact. We found no usable measurement for a conducting liner, a residue or a compound's join. As a second code, SIESTA with TBtrans repeated 88 of our smaller junctions in PBEsol, on the same structures and by the same formula. Of those, 53 had a liner or residue, and 81 were drawn at random. It gave no result on 2 more. It hadn't finished 2 more. Our DFT code's whole resistance differed from SIESTA's by a median 1.9%, and by at most 17%.", "adhesion": "Works of adhesion missed our lab check, on 12 similar pairs, nearly all with Cu. Clean cells at 0 K differed from the measurements, most of which were made hot, by 99% of their size on average (10 too high).", "our_tests_of_these_stacks": "In 12 stacks, longer leads with refined k-points moved the resistance by under 4%, but by 9% through graphene. In eight, denser k-points moved the work by under 1%. The structure is far less sure. Nearly tied forms have differed twofold in resistance. In ten such joins a repeat of 1.6 to 2 times the area, with nearly the same amount, changed the resistance by a median 11% and by up to 33%. It changed the work by a median 11% and by up to 43%, except that the weakest join's doubled. Those changes include any misses of the searches. In 12 drawn at random, a search of twice the effort from another seed ended over 0.01 J/m² lower twice and higher twice, by up to 0.09 J/m² (about 4% of a typical work). ", "limits": "A join with foreign atoms is in the lowest form that was found with the conductors' faces free to rearrange, and not as a process would leave it. Leads of one conductor are aligned or twinned, so their clean join has no ordinary grain boundary and little or no resistance, whereas two conductors' has its own. The repeat is too small for wide islands. Semilocal functionals can make an oxide or a halide conduct too well."}, "layers_in_r²SCAN": {"lower TiSi2": {"crystal": "C54", "axes_of_its_indices_A": [4.8, 8.2, 8.5], "surface_cells": 3, "principal_strains_in_the_plane_percent": [0.0, 0.0], "strain_along_the_normal_percent": 0.0}, "O": {"atoms": {"O": 4}, "atoms_per_nm2": 6.8, "range_of_their_heights_A": 0.84}, "upper TiSi2": {"crystal": "C54", "axes_of_its_indices_A": [4.8, 8.2, 8.5], "surface_cells": 3, "principal_strains_in_the_plane_percent": [0.0, 0.0], "strain_along_the_normal_percent": 0.0, "least_angle_between_its_closest_rows_and_those_of_the_crystal_below_deg": 0}, "the_conductor's_atoms_at_the_join_beyond_two_perfect_faces": 6}, "resistance": {"by_method": {"r²SCAN": {"specific_resistance_fOhm_m2": 3.69, "conductance_per_fOhm_m2": 0.1804, "perfect_crystal's_ballistic_conductance_per_fOhm_m2": 0.539, "percent_of_channels_reflected": 66.5, "change_in_the_resistance_on_every_other_k_point_percent": -2.2}, "PBEsol": {"specific_resistance_fOhm_m2": 3.61, "conductance_per_fOhm_m2": 0.1829, "perfect_crystal's_ballistic_conductance_per_fOhm_m2": 0.538, "percent_of_channels_reflected": 66.0, "change_in_the_resistance_on_every_other_k_point_percent": -1.4}, "LAK": {"specific_resistance_fOhm_m2": 3.69, "conductance_per_fOhm_m2": 0.1808, "perfect_crystal's_ballistic_conductance_per_fOhm_m2": 0.543, "percent_of_channels_reflected": 66.7, "change_in_the_resistance_on_every_other_k_point_percent": -1.8}}, "range_across_methods_as_percent_of_their_mean": 2.2, "what_it_adds_to_a_via_of_10_by_10_nm_in_r²SCAN_ohm": 36.9}, "adhesion": {"the weakest cut": {"work_of_separation_J_m2": {"r²SCAN": 1.53, "PBEsol": 1.86, "RPBE": 0.95}, "O_atoms_on_each_half": {"lower": 0, "upper": 4}, "outer_layers_of_each_relaxed_half_ending_at_its_face": {"lower": "6 Si + 3 Ti / 6 Si + 3 Ti / 1 Si", "upper": "6 Si + 3 Ti / 3 Si + 2 Ti + 1 O / 3 O"}, "work_functions_of_the_parted_faces_in_r²SCAN_eV": {"lower half": 4.51, "upper half": 5.21}}}, "other_low_forms": [{"r²SCAN_energy_over_the_given_form_J_m2": 0.069, "the_conductor's_atoms_at_the_join_beyond_two_perfect_faces": 3, "r²SCAN_specific_resistance_fOhm_m2": 3.62}, {"r²SCAN_energy_over_the_given_form_J_m2": 0.073, "r²SCAN_specific_resistance_fOhm_m2": 2.62}], "with_copper_for_comparison": {"Cu(111) | about 7.5 O atoms per nm² | Cu(111)": {"specific_resistance_fOhm_m2": {"r²SCAN": 1.27, "PBEsol": 1.19, "LAK": 1.32}, "work_of_separation_J_m2": {"r²SCAN": 1.55, "PBEsol": 1.49, "RPBE": 0.67}}}, "bonds_and_charges_in_r²SCAN": {"O": {"its_atoms": {"O": {"atoms": 4, "mean_bader_charge_e": -1.58}}, "their_neighbours": {"O-O": {"shortest_A": 2.4}, "O-Si": {"shortest_A": 1.67, "within_2.12_A": {"for_each_atom": 1.5, "mean_A": 1.74}}, "O-Ti": {"shortest_A": 1.99, "within_2.53_A": {"for_each_atom": 2.0, "mean_A": 2.14}}}, "the_leads'_atoms_within_its_range_of_heights": {"Ti": {"atoms": 2, "mean_bader_charge_e": 1.4}, "Si": {"atoms": 1, "mean_bader_charge_e": -0.5}}, "the_leads'_atoms_that_it_touches_beyond_that_range": {"Si": {"atoms": 4, "mean_bader_charge_e": 0.62}, "Ti": {"atoms": 4, "mean_bader_charge_e": 1.4}}}, "the leads' deeper relaxed planes": {"lower TiSi2": {"Si": {"atoms": 12, "mean_bader_charge_e": -0.62}, "Ti": {"atoms": 6, "mean_bader_charge_e": 1.25}}, "upper TiSi2": {"Ti": {"atoms": 6, "mean_bader_charge_e": 1.25}, "Si": {"atoms": 12, "mean_bader_charge_e": -0.62}}}, "net_bader_charge_e_per_nm2": {"O": -10.7}}, "notes": ["From the bottom up, the repeat's layers of atoms around the O are 6 Si + 3 Ti / 6 Si + 3 Ti / 4 O + 4 Si + 2 Ti (over 1.2 Å) / 6 Si + 3 Ti, with 2.2, 2.1 and 2.2 Å between their mean heights. The plane there that the fewest bonds between the leads' atoms cross has 52% as many as in the lower crystal, counting a bond as fading from 2.62 to 2.93 Å.", "On parting, 3 Si + 1 Ti of the leads moved by over 1 Å (up to 2.0), and the work includes whatever that rebuilding gains."], "structure": {"about": "The relaxed slab. Its first 18 atoms and its next 18 are perfect crystal, which the lower and the upper lead continue.", "cell_A": [[8.2279, 0.0, 0.0], [-4.114, 7.1682, 0.0], [0.0, 0.0, 35.0]], "atoms_A": [["Si", 2.777, 4.779, 8.63], ["Si", -1.337, 2.389, 8.63], ["Si", 2.777, 0.0, 8.63], ["Si", 1.337, 2.389, 8.63], ["Si", 5.451, 0.0, 8.63], ["Si", 5.451, 4.779, 8.63], ["Ti", 0.0, 4.779, 8.63], ["Ti", 4.114, 2.389, 8.63], ["Ti", 0.0, 0.0, 8.63], ["Si", 3.394, 3.584, 6.5], ["Si", 7.508, 1.195, 6.5], ["Si", -0.72, 5.973, 6.5], ["Si", 0.72, 3.584, 6.5], ["Si", 4.834, 1.195, 6.5], ["Si", -3.394, 5.973, 6.5], ["Ti", 2.057, 5.973, 6.5], ["Ti", -2.057, 3.584, 6.5], ["Ti", 2.057, 1.195, 6.5], ["Ti", 4.084, 7.022, 25.777], ["Ti", -0.03, 4.633, 25.777], ["Ti", 4.084, 2.244, 25.777], ["Si", 2.747, 4.633, 25.777], ["Si", 6.861, 2.244, 25.777], ["Si", -1.367, 7.022, 25.777], ["Si", 5.421, 4.633, 25.777], ["Si", 1.307, 2.244, 25.777], ["Si", 1.307, 7.022, 25.777], ["Ti", 2.027, 5.828, 27.908], ["Ti", 6.141, 3.438, 27.908], ["Ti", 2.027, 1.049, 27.908], ["Si", 3.364, 3.438, 27.908], ["Si", 7.478, 1.049, 27.908], ["Si", -0.75, 5.828, 27.908], ["Si", 4.804, 5.828, 27.908], ["Si", 0.69, 3.438, 27.908], ["Si", 4.804, 1.049, 27.908], ["Si", -0.82, 5.996, 15.137], ["Si", 3.395, 3.432, 14.962], ["Si", 7.529, 1.09, 15.046], ["Si", -3.349, 6.18, 14.968], ["Si", 0.86, 3.588, 15.036], ["Si", 4.767, 1.196, 15.064], ["Ti", 2.104, 1.222, 15.0], ["Ti", 1.988, 5.979, 15.095], ["Ti", -2.036, 3.548, 15.226], ["Si", 2.802, 2.362, 12.815], ["Si", 6.878, 0.007, 12.905], ["Si", -1.344, 4.766, 12.948], ["Si", 1.342, 0.042, 12.825], ["Si", 1.322, 4.789, 12.895], ["Si", 5.459, 2.389, 12.948], ["Ti", 0.006, 2.39, 12.948], ["Ti", 0.003, 7.154, 12.935], ["Ti", 4.115, 4.806, 12.94], ["Si", 3.404, 1.174, 10.763], ["Si", 3.392, 5.972, 10.782], ["Si", -0.733, 3.588, 10.802], ["Si", 0.708, 1.211, 10.767], ["Si", 0.731, 5.975, 10.784], ["Si", 4.85, 3.579, 10.801], ["Ti", 2.056, 3.591, 10.753], ["Ti", 6.169, 1.199, 10.765], ["Ti", -2.055, 5.96, 10.762], ["Ti", 6.181, 3.469, 19.219], ["Ti", 2.007, 1.068, 19.389], ["Ti", 2.005, 5.82, 19.291], ["Si", 7.471, 0.925, 19.354], ["Si", -0.825, 5.906, 19.256], ["Si", 3.389, 3.392, 19.396], ["Si", 0.749, 3.471, 19.391], ["Si", 4.727, 1.158, 19.303], ["Si", 4.814, 5.815, 19.51], ["Ti", -0.038, 2.23, 21.447], ["Ti", -0.021, 7.028, 21.447], ["Ti", 4.067, 4.623, 21.574], ["Si", 2.724, 7.001, 21.495], ["Si", -1.371, 4.641, 21.467], ["Si", 2.764, 2.238, 21.525], ["Si", -2.816, 7.035, 21.548], ["Si", 1.301, 4.656, 21.505], ["Si", 5.431, 2.261, 21.474], ["Ti", 6.141, 1.051, 23.631], ["Ti", -2.091, 5.821, 23.64], ["Ti", 2.031, 3.444, 23.639], ["Si", 3.352, 5.84, 23.658], ["Si", -0.759, 3.44, 23.604], ["Si", 3.36, 1.039, 23.622], ["Si", 0.694, 1.065, 23.636], ["Si", 0.685, 5.836, 23.616], ["Si", 4.823, 3.421, 23.644], ["O", -3.542, 6.17, 16.792], ["Ti", -0.007, 4.619, 17.208], ["O", 2.211, 5.605, 17.131], ["Si", 3.651, 0.198, 17.209], ["Si", 3.754, 4.922, 17.56], ["O", -1.566, 3.273, 17.232], ["Si", 0.431, 0.672, 17.24], ["Ti", 6.128, 1.354, 17.195], ["Si", 1.775, 2.601, 17.293], ["O", 4.259, 3.84, 16.397]]}, "run_times": ["r²SCAN relaxation of a bulk crystal, in our DFT code (6 atoms): 31 s on 16 vCPUs (AMD EPYC).", "r²SCAN relaxation of the bulk crystals on their common plane lattice, in our DFT code (6 atoms): 42 s on 16 vCPUs (AMD EPYC).", "search for the stack's forms with the learned potentials PET-MAD-XS and PET-MAD, 7 runs (94 to 100 atoms): 874 to 3,151 s each on 16 vCPUs (AMD EPYC, Intel Xeon).", "r²SCAN relaxation of the stack, in our DFT code, 14 runs (91 to 100 atoms): 12 to 29 s each on one H200.", "r²SCAN single point of a strained bulk crystal, in our DFT code (6 atoms): 64 s on 16 vCPUs (AMD EPYC).", "r²SCAN single point, in our DFT code, 5 runs (46 to 100 atoms): 27 to 46 s each on one H200.", "search for the weakest cut with the learned potentials PET-MAD-XS and PET-MAD, 2 runs (100 atoms): 294 to 381 s each on 16 vCPUs (AMD EPYC, Intel Xeon).", "r²SCAN relaxation of one of the parted halves, in our DFT code, 12 runs (45 to 55 atoms): 8 to 16 s each on one H200.", "PBEsol relaxation of a bulk crystal, in our DFT code (6 atoms): 34 s on 16 vCPUs (AMD EPYC).", "PBEsol single point, in our DFT code, 3 runs (46 to 100 atoms): 17 to 27 s each on one H200.", "RPBE relaxation of a bulk crystal, in our DFT code (6 atoms): 42 s on 16 vCPUs (AMD EPYC).", "RPBE single point, in our DFT code, 3 runs (46 to 100 atoms): 14 to 28 s each on one H200.", "r²SCAN transmission in our DFT code, 3 runs (196 to 199 atoms): 74 to 76 s each on one H200.", "PBEsol transmission in our DFT code (199 atoms): 79 s on one H200.", "LAK transmission in our DFT code (199 atoms): 85 s on one H200."]}